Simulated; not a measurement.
{"series": "Capture at the levels of Sr_Hf–Y_Zr in Hf₀.₅Zr₀.₅O₂ in hafnia's polar orthorhombic form, with Hf and Zr in alternate (001) planes", "what_changes": "the charge", "about": "These values are gathered from the members' own records, and the series may have further members that aren't given here. A pair of members is compared in the methods that have both. The methods disagree on it if two put it in opposite orders, each by more than any stated margin, and it's otherwise too close to tell if one is within that margin. Signs are counted likewise. A percentage is null where the mean size is within the margin. Agreement between methods doesn't show that they're right.", "quantities": [{"quantity": "the level above the valence band, in eV", "methods_and_checks": ["DFT, in supercells of 120 to 224 sites, with the screened hybrid HSE06, r²SCAN with 1/ε∞ of exact exchange (DD-r²SCAN), the middle-range hybrid HISS and plain r²SCAN. Each has its own band edges and its own curves, along the line between the two charges' minima. A small v is a vacancy. HSE06's levels passed their lab check, missing 55 measured ones, mostly in Si, Ge and GaN, by 0.13 eV on average (10% of the gap), while HISS's and r²SCAN's failed it. HSE06's differences within a host missed by 0.14 eV, nearly their own mean size, its only three in oxides were about 0.4 eV too shallow, and no gate oxide or silicon nitride was checked."], "members": [{"member": "(+1/0)", "note": "Its own record has further notes.", "HSE06": 0.68, "HISS": 1.08, "r²SCAN": 0.09}, {"member": "(0/-1)", "HSE06": 0.84, "DD-r²SCAN": 1.21, "HISS": 1.33}, {"member": "(-1/-2)", "note": "-2 is never the stable charge. Its own record has further notes.", "HSE06": 1.61, "DD-r²SCAN": 1.76, "HISS": 2.18}, {"member": "(-2/-3)", "note": "-2 is never the stable charge. Its own record has further notes.", "HSE06": 1.13, "DD-r²SCAN": 1.51, "HISS": 1.6, "r²SCAN": 0.45}]}, {"quantity": "the mean of the two charges' relaxation energies, in eV", "methods_and_checks": ["DFT, in supercells of 120 to 224 sites, with the screened hybrid HSE06, r²SCAN with 1/ε∞ of exact exchange (DD-r²SCAN), the middle-range hybrid HISS and plain r²SCAN. Each has its own band edges and its own curves, along the line between the two charges' minima. A small v is a vacancy. These missed their lab check: 20 in HSE06, mostly in GaN, were too large by 0.17 eV on average (53% of their mean), as an offset and not a factor, though changes within a host were good to 28%."], "members": [{"member": "(+1/0)", "note": "Its own record has further notes. HSE06's, DD-r²SCAN's, HISS's and r²SCAN's rest on an extended curve.", "HSE06": 1.41, "DD-r²SCAN": 1.39, "HISS": 1.46}, {"member": "(0/-1)", "note": "HSE06's and DD-r²SCAN's rest on an extended curve.", "DD-r²SCAN": 1.37, "HISS": 1.47}, {"member": "(-1/-2)", "note": "-2 is never the stable charge. Its own record has further notes. HSE06's and HISS's rest on an extended curve.", "HSE06": 3.38, "DD-r²SCAN": 3.4, "HISS": 4.03}, {"member": "(-2/-3)", "note": "-2 is never the stable charge. Its own record has further notes. HSE06's, DD-r²SCAN's and r²SCAN's rest on an extended curve.", "HSE06": 1.45, "HISS": 1.61}]}, {"quantity": "the classical barrier to capturing an electron, in eV, where the level is in the gap and the curves give one under 2.5", "methods_and_checks": ["DFT, in supercells of 120 to 224 sites, with the screened hybrid HSE06, r²SCAN with 1/ε∞ of exact exchange (DD-r²SCAN), the middle-range hybrid HISS and plain r²SCAN. Each has its own band edges and its own curves, along the line between the two charges' minima. A small v is a vacancy. These missed their lab check: half of 16 in HSE06 were 0.12 to 2.3 eV where the measured activation energy is under 0.09, so a high one doesn't show that the real capture is slow."], "members": [{"member": "(+1/0)", "note": "Its own record has further notes. HSE06's, DD-r²SCAN's and HISS's rest on an extended curve."}, {"member": "(0/-1)"}, {"member": "(-1/-2)", "note": "-2 is never the stable charge. Its own record has further notes. HSE06's, DD-r²SCAN's and HISS's rest on an extended curve.", "HSE06": 0.01, "DD-r²SCAN": 0.0, "HISS": 0.03}, {"member": "(-2/-3)", "note": "-2 is never the stable charge. Its own record has further notes. r²SCAN's rests on an extended curve."}]}, {"quantity": "the classical barrier to capturing a hole, in eV, where the level is in the gap and the curves give one under 2.5", "methods_and_checks": ["DFT, in supercells of 120 to 224 sites, with the screened hybrid HSE06, r²SCAN with 1/ε∞ of exact exchange (DD-r²SCAN), the middle-range hybrid HISS and plain r²SCAN. Each has its own band edges and its own curves, along the line between the two charges' minima. A small v is a vacancy. These missed their lab check: half of 16 in HSE06 were 0.12 to 2.3 eV where the measured activation energy is under 0.09, so a high one doesn't show that the real capture is slow."], "members": [{"member": "(+1/0)", "note": "Its own record has further notes. HSE06's, DD-r²SCAN's, HISS's and r²SCAN's rest on an extended curve.", "HSE06": 0.07, "DD-r²SCAN": 0.01, "HISS": 0.02}, {"member": "(0/-1)", "note": "HSE06's and DD-r²SCAN's rest on an extended curve.", "HSE06": 0.03, "DD-r²SCAN": 0.0, "HISS": 0.0}, {"member": "(-1/-2)", "note": "-2 is never the stable charge. Its own record has further notes."}, {"member": "(-2/-3)", "note": "-2 is never the stable charge. Its own record has further notes. HSE06's, DD-r²SCAN's, HISS's and r²SCAN's rest on an extended curve.", "HSE06": 0.0, "DD-r²SCAN": 0.01, "HISS": 0.0, "r²SCAN": 0.06}]}]}